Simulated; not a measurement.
{"formula": "SrRuGe", "space_group": "P4/nmm", "property": "orbital make-up of the electronic states", "method": {"name": "r²SCAN+rVV10, with Löwdin's projections of the states", "program": "our DFT code", "known_error": "In our tests on 61 crystals, our DFT code and VASP agreed within 0.05 eV on a centre and 1 point on a share nine times in ten, but another choice of orbitals often changes a share by 10 to 60% of itself, and typically moves a centre by 0.1 eV, or by 0.3 for an early metal's d and 0.7 for a metal's p."}, "notes": ["Our DFT code projects the states on free atoms' orbitals, made orthogonal by Löwdin's method, and our own script averages over energy, so counts and shares are approximate.", "A shell's centre is the mean energy of the middle 80% of its filled states, over all its element's atoms, and its marks are the means around their 10% and 90% points. Its count includes its share of the bonds, so a formally empty shell has one too.", "Energies are from the Fermi level, and states are counted down to −12 eV, or −17 for Ge 4s and Ge 4p. A shell may have gaps between its marks, so its centre is a mean and needn't be a level. Weight in a distant band can pull a mark far out, and the centre too.", "Densities of states are of both spins, and are converged to about 5%, except beside narrow peaks and in dips. Those at the Fermi level are averaged over about 0.1 eV, so beside a steep edge they take in its tail.", "The rest of the states lies in shells that aren't named, such as most elements' outer s, or in no orbital, as between the atoms. Most metals' empty p shells aren't projected on, so their neighbours' counts and shares take in part of that weight.", "The empty d shell of Sr is projected on for the shares, and not for the counts.", "The d shell of Sr is wide enough to take in part of the neighbours' states, so its weight at the Fermi level can be too high."], "values": {"filled_shells": {"Ru 4d": {"electrons_per_atom": 7.7, "centre_eV": -2.12, "lower_mark_eV": -4.3, "upper_mark_eV": -0.7}, "Ge 4s": {"electrons_per_atom": 1.5, "centre_eV": -8.97, "lower_mark_eV": -9.6, "upper_mark_eV": -5.5}, "Ge 4p": {"electrons_per_atom": 3.2, "centre_eV": -3.02, "lower_mark_eV": -4.4, "upper_mark_eV": -1.0}}, "states_at_the_fermi_level_per_eV_per_atom": 0.24, "mean_states_per_eV_per_atom_in_ranges_from_the_fermi_level": {"−1.5 to 0 eV": 0.92, "−0.3 to 0 eV": 0.28, "0 to 0.3 eV": 0.34, "0 to 1.5 eV": 0.6}, "shares_at_the_fermi_level_percent": {"Ru 4d": 40, "Ge 4p": 29, "Sr 4d": 19, "Ge 4s": 2, "the rest": 10}, "states_at_the_fermi_level_per_eV_per_atom_of_its_element": {"Sr 4d": 0.13, "Ru 4d": 0.29, "Ge 4s": 0.012, "Ge 4p": 0.21}}, "structure": {"origin_choice": 2, "cell": {"a": 4.372, "c": 7.138}, "sites": [["Sr", "2c", 0.25, 0.25, 0.3132], ["Ru", "2a", 0.75, 0.25, 0], ["Ge", "2c", 0.25, 0.25, 0.8344]], "relaxed_in": "r²SCAN+rVV10", "starting_structure": "a calculated one from the Open Quantum Materials Database"}, "ground_state": {"method": "r²SCAN+rVV10", "program": "our DFT code", "energy_above_hull_meV_per_atom": 2, "magnetic_order": "none"}, "notes_on_the_results": {"notes": ["Within 1.5 eV of the Fermi level the density of states, per eV and atom and averaged over about 0.1 eV, is highest (1.71) at −0.90 eV. It stays above half of that from −1.53 to −0.68 eV, which reaches beyond those 1.5 eV. Within 1.5 eV of the Fermi level it is lowest (0.23) at −0.05 eV."]}, "run_times": {"this_property": ["Our DFT code, r²SCAN+rVV10 single point with density of states, 2 runs (6 atoms, 320 k-points, 2,025-point k-mesh for the density of states): 11 s each on 16 vCPUs (AMD EPYC).", "Of these, the runs added for the analysis of the shells (methods run: r²SCAN+rVV10) used 2.9 vCPU-minutes.", "Of these, the runs added for the analysis of the Fermi level (methods run: r²SCAN+rVV10) used 2.9 vCPU-minutes.", "A calculation may also rest on runs that weren't added for it."]}}